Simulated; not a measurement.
{"material": "amorphous Ti₁O₁.₄₅N₀.₃₆ on monolayer WS₂", "family": "amorphous insulators on monolayer channels", "design": {"channel": "WS2", "host": "Ti", "guest": null, "share": 0.3, "nitrogen": 0.2}, "what": "one periodic stack of amorphous Ti₁O₁.₄₅N₀.₃₆ and monolayer WS₂, with two interfaces", "formula": "Ti42W12H8N16O64S24", "method": "A stack is periodic, with one perfect trigonal prismatic sheet of 12 formula units between the two faces of a film of the insulator. The film was melted and quenched alone by the learned potential PET-MAD, with every mass set to 25 u, and four hydrogens on each face, which extra anions balance (two H₂O in an oxide). Restraints kept it within 21 Å, the anions apart, and each hydrogen on an anion near its face. That potential, with D3's dispersion, laid the sheet on the film and set the stack's height. Then r²SCAN+rVV10 relaxed its atoms for up to about eight steps at Γ, and r²SCAN at one other k-point lined up the sheet and the film's middle by the potentials at their atoms. The insulator's edges are medians over 6 cells of the glass alone, which PET-MAD quenched and r²SCAN relaxed. They are from PBE0 with 1/ε∞ of exact exchange, in one snapshot of PET-MAD's zero-point and 300 K vibrations. The sheet is cut from the 2H crystal, as r²SCAN+rVV10 relaxes that. Its edges are the free sheet's in HSE06, each moved as spin–orbit coupling moves r²SCAN's. The code is our DFT code, but for the crystal, the spin–orbit shifts and the glass's ε∞, which are VASP's.", "check_against_measurements": {"summary": "This method failed its check, against 20 barriers for holes by photoemission on MoS₂ and WS₂ of one or more layers. A change of insulator was 1.31 eV off (root mean square), where 0.5 was allowed and predicting no change gives 1.28. The values were 1.0 eV off, and the worst, one each of TiO₂ and ZnO, 2.5 eV. Three changes of channel on silica were 0.95 eV off, against 0.57. Six conduction edges by internal photoemission were from 0.4 eV too low to 1.4 eV too high. These figures are from before hydrogen was tethered to the anions in the melt. The channel's gap, which the barrier for electrons subtracts, is unchecked, as are the density, the permittivity and the bonds.", "properties": {}}, "caveats": ["The barriers rest on the dipoles of the film's faces, which the potential and the assumed amount of hydrogen set, and the standard errors leave that out. The potential feels no long-range field, and nothing keeps a film unpolarised. So a stack's barriers are for the film's middle, between faces whose own can differ by 2 eV. An insulator that is grown on a sheet may meet it quite differently, and its screening of the sheet's gap isn't included.", "A stack has a gap if r²SCAN gives it over 0.3 eV at its one k-point. The others are averaged in, and the mean is unsound if they are the majority.", "By our own rule, a cell is partly crystallised if its cations' strongest Bragg peak is over half a perfect crystal's. Glassy ones have 0.15 to 0.4 of it, and some lie between.", "The hybrid's gaps of these glasses can miss those of real films by about 2 eV either way. Silica's is 9.9 eV against a measured 8.9 (Afanas'ev and Stesmans, 2000).", "The quick quench leaves defects in some films, such as molecules of water, or silicon with under four anions."], "this_stack": {"electron_barrier_ev": -0.003, "hole_barrier_ev": 1.35, "r2scan_gap_at_one_k_point_ev": 1.826}, "mean_of_all_stacks": {"electron_barrier_ev": -0.058, "hole_barrier_ev": 1.405, "percent_with_a_gap": 100.0}, "partly_crystallised": false, "strongest_bragg_peak_of_the_cations": 0.218, "closest_pair_across_without_hydrogen": {"atoms": "S–O", "angstrom": 3.09}, "hydrogens_on_no_anion": 0, "oxygens_with_two_or_more_hydrogens": 2, "quench_ps": 14.4, "structure_from_learned_potential": {"lattice_angstrom": [[10.97, 0.0, 0.0], [-5.485, 9.5, 0.0], [0.0, 0.0, 22.928]], "sites_fractional": [["W", 0.1776, 0.665, 0.0638], ["S", 0.8438, 0.3313, 0.995], ["S", 0.8438, 0.3318, 0.1311], ["W", 0.344, 0.9973, 0.063], ["S", 0.0108, 0.6655, 0.9952], ["S", 0.01, 0.6655, 0.1306], ["W", 0.177, 0.1647, 0.0632], ["S", 0.8436, 0.8316, 0.9946], ["S", 0.844, 0.8318, 0.1312], ["W", 0.3446, 0.4984, 0.0644], ["S", 0.011, 0.165, 0.9949], ["S", 0.0105, 0.1644, 0.1314], ["W", 0.5097, 0.8308, 0.0639], ["S", 0.1787, 0.4976, 0.9967], ["S", 0.1765, 0.498, 0.1321], ["W", 0.5107, 0.3321, 0.0637], ["S", 0.1777, 0.9983, 0.9947], ["S", 0.1781, 0.9978, 0.1303], ["W", 0.6769, 0.6652, 0.0632], ["S", 0.3444, 0.332, 0.996], ["S", 0.3434, 0.3307, 0.1321], ["W", 0.8439, 0.9982, 0.0631], ["S", 0.5093, 0.6642, 0.9955], ["S", 0.511, 0.6652, 0.1323], ["W", 0.6773, 0.1647, 0.0636], ["S", 0.3438, 0.8304, 0.9954], ["S", 0.3435, 0.8322, 0.1319], ["W", 0.8434, 0.4982, 0.0628], ["S", 0.5107, 0.1654, 0.996], ["S", 0.5103, 0.1647, 0.1315], ["W", 0.01, 0.8319, 0.0628], ["S", 0.6765, 0.4978, 0.995], ["S", 0.6776, 0.4989, 0.1313], ["W", 0.0103, 0.3308, 0.0635], ["S", 0.6761, 0.9977, 0.9955], ["S", 0.6775, 0.9987, 0.1316], ["Ti", 0.2365, 0.3168, 0.3677], ["Ti", 0.4904, 0.6449, 0.6551], ["O", 0.8845, 0.3914, 0.5411], ["Ti", 0.1843, 0.6324, 0.709], ["Ti", 0.704, 0.6893, 0.3473], ["Ti", 0.9914, 0.1255, 0.5383], ["O", 0.815, 0.3954, 0.6582], ["O", 0.3435, 0.991, 0.4368], ["O", 0.7995, 0.5355, 0.828], ["N", 0.3422, 0.1265, 0.7687], ["O", 0.7366, 0.5353, 0.3467], ["N", 0.0467, 0.6312, 0.7638], ["O", 0.3067, 0.6437, 0.3727], ["O", 0.6083, 0.109, 0.874], ["O", 0.0727, 0.9855, 0.405], ["Ti", 0.5864, 0.0116, 0.5895], ["Ti", 0.4151, 0.0511, 0.8372], ["O", 0.3232, 0.5232, 0.6026], ["O", 0.2264, 0.0086, 0.6243], ["Ti", 0.242, 0.7195, 0.8284], ["O", 0.6898, 0.0776, 0.408], ["Ti", 0.8412, 0.0709, 0.6711], ["N", 0.2936, 0.8821, 0.8647], ["O", 0.7578, 0.5277, 0.5701], ["O", 0.5238, 0.6145, 0.3815], ["Ti", 0.7245, 0.9451, 0.4599], ["Ti", 0.7813, 0.24, 0.4887], ["O", 0.9107, 0.8247, 0.8043], ["O", 0.7853, 0.839, 0.406], ["Ti", 0.5996, 0.5102, 0.5239], ["Ti", 0.7318, 0.1172, 0.8103], ["Ti", 0.2433, 0.9273, 0.5575], ["O", 0.8708, 0.0573, 0.3331], ["Ti", 0.6964, 0.4593, 0.6463], ["O", 0.9918, 0.2675, 0.6768], ["O", 0.5319, 0.0391, 0.7744], ["Ti", 0.9555, 0.5848, 0.5206], ["O", 0.9816, 0.0533, 0.7281], ["O", 0.7915, 0.1503, 0.6069], ["Ti", 0.2423, 0.7414, 0.3074], ["O", 0.4068, 0.4758, 0.6932], ["O", 0.3712, 0.7345, 0.6545], ["O", 0.3258, 0.7924, 0.7511], ["O", 0.6117, 0.407, 0.462], ["O", 0.8156, 0.0302, 0.8449], ["O", 0.817, 0.347, 0.4177], ["N", 0.213, 0.4919, 0.738], ["O", 0.0543, 0.3343, 0.3728], ["Ti", 0.2537, 0.388, 0.5226], ["Ti", 0.2496, 0.0925, 0.4568], ["Ti", 0.3579, 0.2237, 0.5996], ["Ti", 0.4839, 0.0085, 0.3931], ["O", 0.6329, 0.8983, 0.5344], ["O", 0.3569, 0.1136, 0.5318], ["O", 0.3785, 0.8731, 0.5641], ["O", 0.5169, 0.8446, 0.4329], ["O", 0.8597, 0.4993, 0.2485], ["O", 0.3898, 0.9116, 0.3287], ["Ti", 0.9388, 0.3591, 0.6199], ["O", 0.3262, 0.6714, 0.2614], ["N", 0.5059, 0.0312, 0.661], ["O", 0.6333, 0.3051, 0.7595], ["Ti", 0.8547, 0.2041, 0.3623], ["N", 0.1106, 0.5301, 0.6366], ["O", 0.1115, 0.7122, 0.5643], ["Ti", 0.201, 0.395, 0.6635], ["Ti", 0.9499, 0.0047, 0.8067], ["Ti", 0.4273, 0.6161, 0.3092], ["N", 0.5135, 0.2916, 0.6494], ["N", 0.6476, 0.8905, 0.6436], ["N", 0.8606, 0.9132, 0.5122], ["Ti", 0.0746, 0.0162, 0.6658], ["Ti", 0.3106, 0.2365, 0.8238], ["Ti", 0.1206, 0.5192, 0.4009], ["O", 0.6284, 0.6494, 0.6048], ["N", 0.7399, 0.5801, 0.7157], ["O", 0.5494, 0.1971, 0.3709], ["N", 0.4187, 0.3839, 0.5491], ["O", 0.0815, 0.3179, 0.5693], ["Ti", 0.7351, 0.8425, 0.5836], ["O", 0.2682, 0.4402, 0.4408], ["O", 0.3388, 0.4294, 0.3071], ["Ti", 0.437, 0.6576, 0.4473], ["O", 0.0177, 0.8354, 0.6927], ["O", 0.8781, 0.6607, 0.4718], ["O", 0.8721, 0.2944, 0.8073], ["N", 0.8777, 0.144, 0.4783], ["O", 0.1165, 0.1185, 0.837], ["O", 0.4647, 0.4387, 0.8032], ["Ti", 0.946, 0.6441, 0.3026], ["O", 0.6174, 0.1329, 0.5257], ["O", 0.1115, 0.7692, 0.2636], ["O", 0.6126, 0.6974, 0.2831], ["O", 0.8987, 0.7895, 0.317], ["O", 0.212, 0.2234, 0.6497], ["N", 0.0607, 0.609, 0.3495], ["Ti", 0.5174, 0.9045, 0.7118], ["Ti", 0.94, 0.4858, 0.8186], ["N", 0.164, 0.187, 0.5057], ["O", 0.3125, 0.6223, 0.5109], ["Ti", 0.9388, 0.8478, 0.4602], ["O", 0.1121, 0.91, 0.5017], ["O", 0.0641, 0.562, 0.4675], ["Ti", 0.3964, 0.5618, 0.7742], ["O", 0.391, 0.1898, 0.8784], ["O", 0.3268, 0.2392, 0.4065], ["Ti", 0.6468, 0.4672, 0.7802], ["O", 0.1412, 0.1672, 0.3215], ["O", 0.2379, 0.3743, 0.8644], ["N", 0.9298, 0.9948, 0.6169], ["O", 0.8057, 0.2622, 0.3002], ["O", 0.5291, 0.7196, 0.7348], ["O", 0.5752, 0.6468, 0.4896], ["O", 0.0631, 0.9777, 0.25], ["O", 0.3662, 0.645, 0.838], ["Ti", 0.9921, 0.9926, 0.3334], ["Ti", 0.9231, 0.7105, 0.7489], ["Ti", 0.668, 0.372, 0.3946], ["N", 0.0811, 0.5614, 0.8717], ["Ti", 0.4884, 0.1619, 0.7156], ["O", 0.7269, 0.0298, 0.7373], ["Ti", 0.2668, 0.6692, 0.5815], ["H", 0.1467, 0.0661, 0.2413], ["H", 0.088, 0.9016, 0.2479], ["H", 0.8217, 0.3462, 0.2777], ["H", 0.9103, 0.5087, 0.2128], ["H", 0.0887, 0.5389, 0.914], ["H", 0.137, 0.3337, 0.8642], ["H", 0.6253, 0.0903, 0.9136], ["H", 0.2793, 0.4776, 0.8679]]}, "structure_after_r2scan": {"lattice_angstrom": [[10.97, 0.0, 0.0], [-5.485, 9.5, 0.0], [0.0, 0.0, 22.928]], "sites_fractional": [["W", 0.1959, 0.6643, 0.0645], ["S", 0.8616, 0.3299, 0.9957], ["S", 0.8626, 0.3304, 0.1324], ["W", 0.362, 0.9964, 0.0642], ["S", 0.0286, 0.6652, 0.9961], ["S", 0.0287, 0.664, 0.132], ["W", 0.1958, 0.1643, 0.0642], ["S", 0.862, 0.831, 0.9957], ["S", 0.8616, 0.8301, 0.133], ["W", 0.3625, 0.4973, 0.0651], ["S", 0.0288, 0.1635, 0.9957], ["S", 0.0291, 0.1643, 0.1329], ["W", 0.5285, 0.8303, 0.0651], ["S", 0.1967, 0.4973, 0.9967], ["S", 0.1948, 0.497, 0.1331], ["W", 0.5286, 0.3312, 0.0647], ["S", 0.1955, 0.9974, 0.9956], ["S", 0.1966, 0.9975, 0.1321], ["W", 0.6953, 0.664, 0.0643], ["S", 0.3626, 0.3316, 0.9963], ["S", 0.362, 0.3303, 0.1335], ["W", 0.8622, 0.9972, 0.0646], ["S", 0.5283, 0.6639, 0.9962], ["S", 0.5291, 0.6638, 0.1334], ["W", 0.6953, 0.1632, 0.0649], ["S", 0.363, 0.83, 0.9961], ["S", 0.3617, 0.8307, 0.1333], ["W", 0.8614, 0.4971, 0.064], ["S", 0.5286, 0.1644, 0.9971], ["S", 0.5284, 0.1636, 0.1331], ["W", 0.0285, 0.8313, 0.0643], ["S", 0.6947, 0.4971, 0.9956], ["S", 0.6952, 0.4977, 0.1327], ["W", 0.0289, 0.3303, 0.0642], ["S", 0.695, 0.9962, 0.9964], ["S", 0.6957, 0.997, 0.1335], ["Ti", 0.2285, 0.319, 0.3684], ["Ti", 0.4886, 0.6476, 0.6535], ["O", 0.882, 0.3941, 0.5411], ["Ti", 0.1786, 0.6296, 0.7082], ["Ti", 0.6952, 0.6868, 0.3458], ["Ti", 0.9889, 0.1285, 0.5362], ["O", 0.8161, 0.3922, 0.6601], ["O", 0.3341, 0.986, 0.4366], ["O", 0.7911, 0.5232, 0.8301], ["N", 0.3388, 0.1251, 0.77], ["O", 0.7283, 0.5348, 0.3457], ["N", 0.0371, 0.6238, 0.7617], ["O", 0.2985, 0.6457, 0.3711], ["O", 0.6068, 0.1121, 0.8728], ["O", 0.0628, 0.9817, 0.4037], ["Ti", 0.5788, 0.0123, 0.5882], ["Ti", 0.4132, 0.0488, 0.8383], ["O", 0.3223, 0.5257, 0.601], ["O", 0.2245, 0.0085, 0.6239], ["Ti", 0.2408, 0.7167, 0.8281], ["O", 0.6796, 0.0864, 0.4146], ["Ti", 0.8404, 0.0739, 0.6708], ["N", 0.2919, 0.8784, 0.8654], ["O", 0.7435, 0.5183, 0.5744], ["O", 0.5151, 0.6132, 0.3798], ["Ti", 0.7178, 0.9464, 0.458], ["Ti", 0.7722, 0.2403, 0.4899], ["O", 0.9116, 0.8186, 0.8035], ["O", 0.7759, 0.8332, 0.4061], ["Ti", 0.5971, 0.512, 0.5247], ["Ti", 0.7289, 0.1136, 0.8102], ["Ti", 0.2369, 0.9265, 0.5563], ["O", 0.8564, 0.0569, 0.3405], ["Ti", 0.6901, 0.4475, 0.6496], ["O", 0.9914, 0.2663, 0.6756], ["O", 0.5263, 0.0352, 0.7749], ["Ti", 0.9508, 0.5873, 0.522], ["O", 0.9769, 0.0491, 0.7272], ["O", 0.7892, 0.1507, 0.606], ["Ti", 0.239, 0.746, 0.3065], ["O", 0.4065, 0.4766, 0.691], ["O", 0.3696, 0.7352, 0.6532], ["O", 0.3181, 0.7891, 0.7499], ["O", 0.6073, 0.4082, 0.462], ["O", 0.813, 0.0238, 0.8421], ["O", 0.812, 0.3522, 0.4203], ["N", 0.21, 0.4904, 0.7367], ["O", 0.0472, 0.3409, 0.3752], ["Ti", 0.2527, 0.3925, 0.5217], ["Ti", 0.2402, 0.0886, 0.455], ["Ti", 0.3538, 0.2226, 0.5988], ["Ti", 0.4775, 0.0097, 0.3933], ["O", 0.6289, 0.9043, 0.5326], ["O", 0.3465, 0.113, 0.5299], ["O", 0.3744, 0.8752, 0.5629], ["O", 0.5153, 0.8451, 0.4295], ["O", 0.8564, 0.4978, 0.2485], ["O", 0.3875, 0.9147, 0.3277], ["Ti", 0.9361, 0.3572, 0.6191], ["O", 0.3173, 0.6716, 0.2602], ["N", 0.4997, 0.0263, 0.6613], ["O", 0.6335, 0.3046, 0.754], ["Ti", 0.8488, 0.2106, 0.3673], ["N", 0.1084, 0.5309, 0.6349], ["O", 0.1076, 0.7151, 0.5655], ["Ti", 0.2012, 0.3953, 0.662], ["Ti", 0.9494, 0.9991, 0.8062], ["Ti", 0.4182, 0.6148, 0.3075], ["N", 0.5066, 0.2829, 0.6486], ["N", 0.6445, 0.8906, 0.6435], ["N", 0.8572, 0.9202, 0.5105], ["Ti", 0.069, 0.0128, 0.6644], ["Ti", 0.3084, 0.2348, 0.8256], ["Ti", 0.1138, 0.5284, 0.3999], ["O", 0.6235, 0.6569, 0.6003], ["N", 0.7314, 0.5769, 0.7166], ["O", 0.5405, 0.1977, 0.3723], ["N", 0.4157, 0.3843, 0.5489], ["O", 0.081, 0.3199, 0.5684], ["Ti", 0.7315, 0.8487, 0.5828], ["O", 0.2695, 0.4434, 0.4402], ["O", 0.3275, 0.4283, 0.3063], ["Ti", 0.4325, 0.6565, 0.4462], ["O", 0.0083, 0.8281, 0.6871], ["O", 0.8611, 0.6588, 0.478], ["O", 0.8677, 0.2904, 0.8066], ["N", 0.8734, 0.1493, 0.4772], ["O", 0.1139, 0.1125, 0.8377], ["O", 0.4601, 0.436, 0.8026], ["Ti", 0.9431, 0.6511, 0.2988], ["O", 0.6082, 0.1407, 0.5299], ["O", 0.1081, 0.7741, 0.2619], ["O", 0.6025, 0.6944, 0.2815], ["O", 0.8896, 0.7908, 0.3155], ["O", 0.2095, 0.2235, 0.6484], ["N", 0.0534, 0.6163, 0.349], ["Ti", 0.5142, 0.9032, 0.7119], ["Ti", 0.9358, 0.4824, 0.8178], ["N", 0.1595, 0.1907, 0.5021], ["O", 0.3048, 0.6219, 0.5096], ["Ti", 0.9286, 0.8453, 0.46], ["O", 0.103, 0.908, 0.5006], ["O", 0.0588, 0.5733, 0.4669], ["Ti", 0.3953, 0.5601, 0.7725], ["O", 0.3906, 0.1881, 0.8794], ["O", 0.316, 0.2345, 0.404], ["Ti", 0.6425, 0.4612, 0.781], ["O", 0.124, 0.17, 0.3226], ["O", 0.2332, 0.37, 0.8657], ["N", 0.9286, 0.9982, 0.6152], ["O", 0.796, 0.2671, 0.3055], ["O", 0.5266, 0.72, 0.7338], ["O", 0.5685, 0.6464, 0.4883], ["O", 0.0573, 0.985, 0.2506], ["O", 0.3639, 0.6419, 0.8364], ["Ti", 0.9798, 0.9938, 0.3342], ["Ti", 0.9187, 0.7084, 0.7457], ["Ti", 0.6621, 0.3735, 0.3943], ["N", 0.0795, 0.5585, 0.8705], ["Ti", 0.4825, 0.1568, 0.7157], ["O", 0.7237, 0.0344, 0.7356], ["Ti", 0.2635, 0.6698, 0.5812], ["H", 0.1405, 0.0747, 0.2431], ["H", 0.0831, 0.9102, 0.2475], ["H", 0.8158, 0.3502, 0.281], ["H", 0.9078, 0.499, 0.214], ["H", 0.0905, 0.5431, 0.9134], ["H", 0.1322, 0.3286, 0.867], ["H", 0.6314, 0.1356, 0.9133], ["H", 0.2745, 0.4732, 0.8679]]}, "definitions": "The barrier for holes is the channel's valence edge less the insulator's, and that for electrons is the insulator's conduction edge less the channel's. By our own rule, the glass's valence edge passes over one filled level for every 20 anions, which in oxides usually puts it 0.2 to 0.7 eV under the highest, and with nitrogen can put it further. Its conduction edge passes over up to as many empty levels that are spread over fewer than ten atoms.", "run_times": ["r²SCAN and HSE06 on the channel in our DFT code, 2 runs (3 to 12 atoms): 22 to 28 s each on 16 vCPUs (AMD EPYC, Intel Xeon).", "melt, quench and vibrations of the glass with PET-MAD, 6 runs (107 atoms): 2,569 to 3,257 s each on 4 vCPUs (AMD EPYC).", "r²SCAN relaxation of the glass in our DFT code, 6 runs (107 atoms): 249 to 757 s each on 16 vCPUs (AMD EPYC).", "levels of the glass in our DFT code, once with HSE06 and twice with dielectric-dependent PBE0, 6 runs (107 atoms): 299 to 1,063 s each on 16 vCPUs (AMD EPYC, Intel Xeon).", "melt and quench of the film with PET-MAD, 16 runs (130 atoms): 1,856 to 2,684 s each on 4 vCPUs (AMD EPYC).", "relaxation of the sheet on the film with PET-MAD and D3, 16 runs (166 atoms): 508 to 703 s each on 4 vCPUs (AMD EPYC).", "r²SCAN+rVV10 relaxation of the stack in our DFT code, 16 runs (166 atoms): 76 to 157 s each on 16 vCPUs (AMD EPYC, Intel Xeon)."]}